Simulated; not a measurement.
{"formula": "CaNi2O4", "space_group": "Cmcm", "property": "magnetic ground state among collinear orders", "method": {"name": "r²SCAN+U (U = 2.4 eV on Ni)", "program": "dft", "known_error": "On oxides and halides with a U in our tests, it told rightly whether a magnet has a net moment or is an antiferromagnet in 158 of 184, missed measured ordered moments by 0.3 μB on average, and gave an order to 10 of 11 that really have none. Its competing phases and elements may have used any of our builds. Put on one zero, their energies agreed within 0.13 meV per atom in nine of ten, but about one magnetic run in fifty ended in another state."}, "notes": ["The moments are spins alone, and a site's is that within a sphere whose radius is about 0.4 of its atom's shortest bond.", "A label such as O1 counts that element's sites, in the structure's order.", "The polarisation is averaged over about 0.1 eV."], "caution": "Some of these results are doubtful; see the notes after them.", "values": {"magnetic_order": "ferromagnetic", "kind_of_order_is_decided_in_this_method": true, "net_moment_μB_per_formula_unit": 2.0, "magnetisation_T": 0.33, "site_moments_μB": {"Ni": 1.14, "O1": -0.12, "O2": -0.16, "O3": -0.06}, "spin_polarisation_at_fermi_level_percent": 100, "whole_band_gap_of_the_insulating_spin_eV": 2.37, "list_of_orders": [{"order": "parallel spins", "energy_meV_per_magnetic_atom": 0}, {"order": "spins opposed in half of the Ni–Ni pairs at 2.93 Å, all at 2.98 Å, none at 3.46 Å and none at 4.25 Å", "energy_meV_per_magnetic_atom": 22}, {"order": "spins opposed in none of the Ni–Ni pairs at 2.93 Å, none at 2.98 Å, all at 3.46 Å and none at 4.25 Å", "energy_meV_per_magnetic_atom": 23}, {"order": "spins opposed in all of the Ni–Ni pairs at 2.93 Å, none at 2.98 Å, none at 3.46 Å and none at 4.25 Å", "energy_meV_per_magnetic_atom": 28}, {"order": "spins opposed in none of the Ni–Ni pairs at 2.93 Å, all at 2.98 Å, none at 3.46 Å and all at 4.25 Å", "energy_meV_per_magnetic_atom": 40}]}, "structure": {"cell": {"a": 3.029, "b": 9.644, "c": 9.538}, "sites": [["Ca", "4c", 0, 0.106, 0.25], ["Ni", "8f", 0, 0.3612, 0.0685], ["O", "4a", 0, 0, 0], ["O", "4c", 0, 0.4359, 0.25], ["O", "8f", 0, 0.2692, 0.6056]], "relaxed_in": "r²SCAN+U (U = 2.4 eV on Ni)", "starting_structure": "a calculated one from the Materials Project"}, "ground_state": {"method": "r²SCAN+U", "program": "dft", "energy_above_hull_meV_per_atom": 51}, "notes_on_the_results": {"notes": ["By their coarse meshes of k-points, the list's energies can be several meV off.", "Another structure of this formula, one from the Materials Project in space group Pnma, lies 41 meV per atom below the crystal.", "The pairs that O bridges at over 140° are Ni–O–Ni at 4.25 Å (180°).", "This is the lowest state found from 15 collinear starts. The list's distances and energies, per Ni, are from rougher runs with fewer k-points, on the structure relaxed from parallel spins. With the two compared states relaxed and with the full k-points, the best other state lies 20 meV per Ni higher. The list leaves out further states, from +37 up.", "The electrons with a U may settle in several states, and this is the lowest that a search found in this cell.", "It is a half-metal, with its gap in the minority spin.", "The crystal comes out as a metal with its U, which suits insulators: a U favours moments, and an order of charges or orbitals that would open a gap can be missed."]}}